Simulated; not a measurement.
{"property": "core-level binding energies and their shifts (XPS)", "surface": "hydroxylated anatase TiO₂(001), with 4.7 terminal OH per nm²", "species": "What this step leaves on the surface.", "step": "First ligand exchange, on hydroxylated anatase TiO₂(001), with 4.7 terminal OH per nm²: AlMe₃ monomer binds at O–H and loses Me as CH₄", "equation": "O–H* + AlMe₃ → O–AlMe₂* + CH₄", "notation": "A star marks what is bound to the surface. Me is methyl. AlMe₃ arrives as a monomer. Such compounds can form dimers or chains, and the energies leave out what it takes to part those.", "molecules": ["AlMe₃, trimethylaluminium (TMA)", "CH₄, methane"], "structure_from": "r²SCAN+rVV10 in our DFT code relaxed it, after a search with a learned potential. In that functional the step's energy is -3.01 eV, where a negative one is downhill. That doesn't show that the step occurs, and the product may have lower forms.", "series": ["Core levels after a step on several surfaces: AlMe₃ monomer binds at X–H and loses Me as CH₄, changing the surface", "Core levels after a step on hydroxylated anatase TiO₂(001), with 4.7 terminal OH per nm²: MMe₃ binds at O–H and loses Me as CH₄, changing the central atom M", "Core levels after a step on hydroxylated anatase TiO₂(001), with 4.7 terminal OH per nm²: AlL₃ binds at O–H and loses L as HL, changing the ligand L", "Core levels after a step on hydroxylated anatase TiO₂(001), with 4.7 terminal OH per nm²: a precursor of Al binds at O–H and loses Me as CH₄, changing the rest of the precursor"], "slab": "The slab was cut from the bulk crystal, with 4 trilayers, of which the lowest 2 are held. Split water has opened every third row of its Ti–O–Ti bridges, at places that were sought with the learned potential PET-MAD and ranked in r²SCAN+rVV10. Its back has the same ending, which is held too. Here its cell has 78 O, 36 Ti, 17 H, Al and 2 C in all, on 1.28 nm², which makes 0.78 of the added species per nm². The spacing of the opened rows is this cell's, and the slab leaves out the real clean face's reconstruction. One OH in six gives no hydrogen bond.", "definition": "A binding energy is the energy that takes one electron out of that atom's core shell, with the other electrons relaxed and the nuclei held, as in the main line of an X-ray photoelectron spectrum (XPS). It counts from the clean face's vacuum level, with the substrate's own lines held where they are on the clean face, as spectra are aligned in practice. A measured spectrum counts from the sample's Fermi level, and so lies several eV lower, so it's the distances between the lines here, the substrate's included, that compare with one. A shift is this line less the other, so that a positive one is a higher binding energy. Its initial-state part is the change in the depth of the shell's Kohn–Sham level without a hole, and its final-state part is the rest, which is negative where the hole is better screened. Satellites, multiplets and vibrations are left out.", "method": "Plane-wave PAW DFT in VASP 6.6.1, in r²SCAN, HSE06 and PBEsol, all on that one structure, with a cutoff of 450 eV, real-space projectors, Gaussian smearing of 0.05 eV, a shifted 2×2 mesh, and the Coulomb kernel cut off across the vacuum. The PAW files are O, Ti_sv, H, Al_GW and C. Each energy is the difference of two self-consistent total energies, with and without the hole (ΔSCF). The hole is spherical and has no spin, and the rest of the core is frozen. The runs have no spin. The electron leaves the slab. Our own classical correction turns the thin slab, with a hole in every cell, into a thick solid with one hole. It treats the hole as a charge in a layered dielectric (after Komsa and Pasquarello, Phys. Rev. Lett. 110, 095505, 2013), whose permittivity is the slab's own answer to a field in r²SCAN. With a hole the bands' fillings are held, with few or no empty bands, so VASP's warnings of too few bands and of their order are expected. The energy is minimised until a step gains under 3 meV, or for at most 16 steps (twice, if those still gain over 30), in PBEsol from the ground state's orbitals, and then in each other functional from the last one's. That aims at the state which grows out of the ground state, though where the hole pulls an empty level down, electrons can drift into it. HSE06 took one point of that mesh, plus r²SCAN's change from there to the whole mesh. Charges are Bader's, from critic2, and count the hole's own. They're only a rough guide to a shift, since a hole makes its atom's basin swell, and the border between two atoms of one element moves easily. So a species' gain of Bader electrons overstates what the hole draws from the slab, most of all where its atom is bonded to the surface. A bond here is a distance within about 0.4 Å of the sum of two covalent radii. For H that is 0.3 Å, so a line's fragment may be named without an H that bridges to the surface.", "scale": "The calculation gives only differences, so each functional is made to match one measured line of each element, which no shift depends on: Al 2p3/2 at 72.7 eV from the Fermi level in aluminium (as given by Preobrajenski et al., 2021), with HSE06 made to match r²SCAN on AlCl3 gas instead; C 1s at 290.84 eV in CH4 gas (as given by Wang and Chong, 2025); O 1s at 539.9 eV in H2O gas (as given by Ozaki et al., 2016); Ti 2p3/2 at 453.8 eV from the Fermi level in titanium (as given by the X-Ray Data Booklet), with HSE06 made to match r²SCAN on TiCl4 gas instead. ", "known_errors": "Our lab check was on OH, water and small molecules on oxides, half of them on TiO₂. r²SCAN missed 14 measured shifts between two lines of one element in one sample by 0.30 eV on average, or 11% of their mean size (HSE06 by 0.31 eV and PBEsol by 0.29 eV), and by 1.1 at most, and had the right sign in 14 of the 14 of 0.2 eV or more. It missed 4 distances between lines of unlike elements by 0.34 eV on average, or 0.16% (HSE06 by 0.26 eV and PBEsol by 0.53 eV), and by 0.5 at most. That met our own marks. It had no case like this one, with such a species on this sort of substrate, so these values' errors may be larger. The scale of Al and Ti is set in a metallic crystal, and carries over to other materials less well. On such scales r²SCAN's binding energies of gases were off from measurements by -0.1 to +0.1 eV for Sn, -1.2 to -0.3 eV for Ti, -1.1 to -0.3 eV for Cr, +0.3 to +0.4 eV for Fe and +0.2 to +0.9 eV for Co (at most 0.3%), and no other element was tested. A distance between such a line and another element's has that error too, and shifts between like compounds should be surer. On the molecules by which we chose the PAW files, r²SCAN's shifts differed on average from those of all-electron PySCF, whose whole core relaxes, by 0.15 eV for Al (6%; 6 molecules; 0.09 eV in the final-state part alone), 0.05 eV for C (1%; 10 molecules; 0.03 eV in the final-state part alone), 0.03 eV for O (2%; 8 molecules; 0.05 eV in the final-state part alone) and 0.09 eV for Ti (3%; 3 molecules; 0.10 eV in the final-state part alone). In tests on a few insulators and semiconductors, a line moved by 0.03 eV on average and 0.16 at most with the holes twice as far apart, at the same coverage (21 holes, in PBEsol); by 0.03 eV on average and 0.10 at most with a thicker slab (9 holes, in PBEsol); by 0.01 eV on average and 0.08 at most with a finer k-mesh (15 holes, in PBEsol); by 0.03 eV on average and 0.13 at most with a cutoff of 600 eV and exact projectors (9 holes, in r²SCAN). Between our thin slabs of one compound, the distance of the substrate's own lines from each other varies by up to about 0.4 eV (0.7 in SrTiO₃). No shift of a surface species from a free molecule was checked against measurements, and such a one also has the error of the face's vacuum level. The lines are for this coverage, and include the field of the species in the other cells. In three PBEsol tests outside metals, a quarter of the coverage moved a line by 0.14 to 0.37 eV, or 14 to 27% of the species' change to the vacuum level. A line also depends on its structure: bonds 0.02 Å shorter moved one molecule's Hf 4f by 0.22 eV.", "doubts_on_the_structure": ["Each line's atom is described by its bonds in the structure that was used."], "substrate": {"about": "Its own lines are of a hole on one atom near the clean slab's middle, which is only 5 Å under its outermost atoms, moved by their initial-state shifts to the mean of that element's atoms there.", "binding_energy_eV": {"Ti 2p3/2": {"r²SCAN": 463.5, "HSE06": 463.84, "PBEsol": 463.03}, "O 1s": {"r²SCAN": 535.65, "HSE06": 535.76, "PBEsol": 535.69}}, "standard_deviation_of_those_atoms'_levels_in_r²SCAN_eV": {"Ti": 0.06, "O": 0.12}, "electronic_permittivity_in_the_slab's_middle_in_r²SCAN": 5.7, "change_of_the_vacuum_level_from_the_clean_face's_in_r²SCAN_eV": 0.23}, "lines": [{"line": "Al 2p3/2", "atom": "Al1", "which_is": "Al in C2H6Al, bonded to 2 C, and to 2 O of the surface", "atoms_like_it_with_itself": 1, "bond_lengths_ang": {"C": [1.95, 1.97], "surface O": [1.83, 1.9]}, "height_over_the_clean_face's_outermost_heavy_atom_ang": 1.0, "binding_energy_eV": {"r²SCAN": 78.13, "HSE06": 78.1, "PBEsol": 78.01}, "shifts": [{"from": "free AlMe3's Al bonded to 3 C", "eV": {"r²SCAN": -1.21, "HSE06": -1.2, "PBEsol": -1.3}, "initial-state_part_in_r²SCAN_eV": 0.15, "final-state_part_in_r²SCAN_eV": -1.36}], "in_r²SCAN": {"bader_charge_without_and_with_the_hole_e": [2.36, 2.57], "species'_gain_of_bader_electrons_with_the_hole": 0.26, "correction_for_the_hole's_images_already_included_eV": 2.75}}, {"line": "C 1s", "atom": "C2", "which_is": "C in C2H6Al, bonded to 3 H and Al", "atoms_like_it_with_itself": 1, "bond_lengths_ang": {"H": [1.09, 1.09, 1.09], "Al": [1.95]}, "height_over_the_clean_face's_outermost_heavy_atom_ang": 1.8, "binding_energy_eV": {"r²SCAN": 288.02, "HSE06": 288.07, "PBEsol": 288.1}, "shifts": [{"from": "free AlMe3's C bonded to 3 H and Al", "eV": {"r²SCAN": -1.44, "HSE06": -1.41, "PBEsol": -1.45}, "initial-state_part_in_r²SCAN_eV": -0.37, "final-state_part_in_r²SCAN_eV": -1.07}], "in_r²SCAN": {"bader_charge_without_and_with_the_hole_e": [-0.73, -1.36], "species'_gain_of_bader_electrons_with_the_hole": 0.09, "correction_for_the_hole's_images_already_included_eV": 2.9}}, {"line": "C 1s", "atom": "C3", "which_is": "C in C2H6Al, bonded to 3 H and Al", "atoms_like_it_with_itself": 1, "bond_lengths_ang": {"H": [1.09, 1.1, 1.1], "Al": [1.97]}, "height_over_the_clean_face's_outermost_heavy_atom_ang": 2.2, "binding_energy_eV": {"r²SCAN": 288.36, "HSE06": 288.41, "PBEsol": 288.45}, "shifts": [{"from": "free AlMe3's C bonded to 3 H and Al", "eV": {"r²SCAN": -1.1, "HSE06": -1.07, "PBEsol": -1.09}, "initial-state_part_in_r²SCAN_eV": 0.04, "final-state_part_in_r²SCAN_eV": -1.14}], "in_r²SCAN": {"bader_charge_without_and_with_the_hole_e": [-0.76, -1.36], "species'_gain_of_bader_electrons_with_the_hole": 0.11, "correction_for_the_hole's_images_already_included_eV": 2.94}}, {"line": "O 1s", "atom": "O4", "which_is": "surface O bonded to H and Ti, and to Al of the species", "atoms_like_it_with_itself": 1, "bond_lengths_ang": {"H": [1.02], "Ti": [1.88], "species Al": [1.9]}, "hydrogen_bonds": ["donated to O, 1.52 Å from the H"], "height_over_the_clean_face's_outermost_heavy_atom_ang": -0.1, "binding_energy_eV": {"r²SCAN": 537.07, "HSE06": 537.11, "PBEsol": 537.02}, "shifts": [{"from": "the substrate's own line", "eV": {"r²SCAN": 1.42, "HSE06": 1.36, "PBEsol": 1.33}, "initial-state_part_in_r²SCAN_eV": 0.2, "final-state_part_in_r²SCAN_eV": 1.22}], "in_r²SCAN": {"bader_charge_without_and_with_the_hole_e": [-1.39, -0.86], "correction_for_the_hole's_images_already_included_eV": 2.52}}, {"line": "O 1s", "atom": "O5", "which_is": "surface O bonded to Ti, and to Al of the species", "atoms_like_it_with_itself": 1, "bond_lengths_ang": {"Ti": [1.77], "species Al": [1.83]}, "hydrogen_bonds": ["accepted from O, 1.58 Å from the H"], "height_over_the_clean_face's_outermost_heavy_atom_ang": -0.1, "binding_energy_eV": {"r²SCAN": 535.6, "HSE06": 535.6, "PBEsol": 535.68}, "shifts": [{"from": "the substrate's own line", "eV": {"r²SCAN": -0.05, "HSE06": -0.15, "PBEsol": -0.01}, "initial-state_part_in_r²SCAN_eV": -0.64, "final-state_part_in_r²SCAN_eV": 0.59}], "in_r²SCAN": {"bader_charge_without_and_with_the_hole_e": [-1.27, -0.79], "correction_for_the_hole's_images_already_included_eV": 2.49}}], "agreement_of_the_functionals": {"shifts_whose_sign_they_agree_on": 4, "shifts_whose_sign_they_disagree_on": 0, "other_shifts_within_0.1_eV_of_zero_in_one_or_more": 1, "their_mean_span": "0.08 eV, or 8% of the shifts' mean size"}, "clean_face's_top_atoms'_binding_energies_in_r²SCAN_eV": ["O bonded to H and Ti, 0.1 Å deep: 536.17", "O bonded to H and Ti, 0.1 Å deep: 536.97", "O bonded to 2 Ti, 0.9 Å deep: 535.73", "O bonded to 3 Ti, 1.9 Å deep: 535.79", "O bonded to 3 Ti, 3.5 Å deep: 535.63"], "structure": {"about": "In Å, with z along the outward normal. The atoms with lines are numbered, and the rest of the species and the slab's nearest atoms follow.", "cell_ang": [[11.325, 0.0, 0.0], [0.0, 11.325, 0.0], [0.0, 0.0, 25.0]], "atoms": ["Al1 0.00 0.00 0.00", "C2 -0.08 1.79 0.76", "C3 -0.07 -1.61 1.13", "O4 -1.52 -0.17 -1.13", "O5 1.42 -0.15 -1.16", "H 0.61 -1.51 1.98", "H 0.24 -2.53 0.62", "H -1.06 -1.77 1.57", "H 0.81 2.01 1.36", "H -0.13 2.58 0.00", "H -0.95 1.92 1.41", "H -1.84 -1.14 -1.12", "H 1.89 -1.66 -1.16", "Ti 1.82 0.90 -2.52", "Ti -1.94 0.92 -2.61", "H -1.56 -2.88 -0.27", "O -2.04 -2.65 -1.08", "O 2.14 -2.63 -1.24", "O -0.07 0.90 -3.09", "O -2.02 2.58 -1.98", "O 1.88 2.60 -1.92", "O 3.70 0.62 -2.96", "O -3.79 0.59 -2.97", "O 1.83 0.38 -4.52", "O -0.07 4.21 -3.07", "O -1.95 0.44 -4.54"]}, "run_times": ["the ground state of a slab in VASP, in PBEsol and then r²SCAN, with its answer to a field (134 atoms): 1,351 s on 16 vCPUs (Intel Xeon).", "the ground state of a slab in VASP, in PBEsol and then r²SCAN and then HSE06 (134 atoms): 3,674 s on 16 vCPUs (AMD EPYC).", "a core hole of a slab in VASP, in PBEsol and then r²SCAN, 5 runs (134 atoms): 670 to 886 s each on 16 vCPUs (AMD EPYC, Intel Xeon).", "a core hole of a slab in VASP, in PBEsol and then r²SCAN and then HSE06, 5 runs (134 atoms): 1,861 to 6,564 s each on 16 vCPUs (AMD EPYC, Intel Xeon)."]}